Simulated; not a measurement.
{"formula": "Y2MgIr4Si3", "space_group": "P-4m2", "property": "electric field gradients and quadrupole couplings", "method": {"name": "r²SCAN", "program": "dft", "known_error": "These runs use's own PAW data, which differ from the ground state's."}, "notes": ["The gradients are for atoms at rest. Vzz is the tensor's principal value of largest size. A coupling is the size of eQVzz/h, for the isotope's tabulated quadrupole moment Q (Stone, IAEA, INDC(NDS)-0833, 2021). A site's number counts its element's sites in the structure's order.", "Spin–orbit coupling is left out, which can move the gradients at and beside Ir. In our tests it moved some heavy elements' by next to nothing, and Bi's in Bi₂Se₃ by over half."], "caution": "Some of these results are doubtful; see the notes after them.", "structure": {"cell": {"a": 4.073, "c": 10.282}, "sites": [["Y", "2g", 0, 0.5, 0.2559], ["Mg", "1a", 0, 0, 0], ["Ir", "1c", 0.5, 0.5, 0.5], ["Ir", "1d", 0, 0, 0.5], ["Ir", "2g", 0, 0.5, 0.8542], ["Si", "1b", 0.5, 0.5, 0], ["Si", "2g", 0, 0.5, 0.625]], "relaxed_in": "r²SCAN", "starting_structure": "a calculated one from the Alexandria database"}, "values": {"sites": {"Y": {"Vzz_1e21_V_per_m2": 4.16, "asymmetry": 0.13}, "Mg": {"Vzz_1e21_V_per_m2": -0.04, "asymmetry": 0.0, "isotope": "25Mg", "quadrupole_coupling_size_MHz": 0.201, "highest_NQR_line_MHz": 0.06}, "Ir1": {"Vzz_1e21_V_per_m2": 13.2, "asymmetry": 0.0, "Vzz_axis": "along c", "isotope": "191Ir", "quadrupole_coupling_size_MHz": 260, "highest_NQR_line_MHz": 130}, "Ir2": {"Vzz_1e21_V_per_m2": 11.0, "asymmetry": 0.0, "Vzz_axis": "along c", "isotope": "191Ir", "quadrupole_coupling_size_MHz": 216, "highest_NQR_line_MHz": 108}, "Ir3": {"Vzz_1e21_V_per_m2": 26.3, "asymmetry": 0.2, "Vzz_axis": "at right angles to c", "isotope": "191Ir", "quadrupole_coupling_size_MHz": 519, "highest_NQR_line_MHz": 261}, "Si1": {"Vzz_1e21_V_per_m2": -0.01}, "Si2": {"Vzz_1e21_V_per_m2": -2.29, "asymmetry": 0.08}}}, "ground_state": {"method": "r²SCAN", "program": "dft", "energy_above_hull_meV_per_atom": 23, "magnetic_order": "none"}, "notes_on_the_results": {"notes": ["By Löwdin's projections in the DFT code, Ir1's d orbitals hold 8.12 electrons, and dxy + dx²−y² − (dxz + dyz)/2 − dz² is −0.20, with z along the axis of Vzz; Ir2's d orbitals hold 8.11 electrons, and dxy + dx²−y² − (dxz + dyz)/2 − dz² is −0.17, with z along the axis of Vzz; Ir3's d orbitals hold 8.35 electrons, and dxy + dx²−y² − (dxz + dyz)/2 − dz² is −0.19, with z along the axis of Vzz. These counts move charge from anions to cations, so they compare only between sites with like neighbours, and to about 0.03 electron. A positive imbalance makes Vzz more positive, but uneven p orbitals, which aren't counted, often outweigh it.", "The gradient at Ir1, Ir2 and Ir3 is less sure than the known error says.", "At Y, Mg, Si1 and Si2, a coarser mesh of k-points may change the gradient by up to a quarter, or by 0.04 × 10²¹ V/m² where it is small.", "At Si1 the asymmetry comes out as 0.00. Only Vzz is given as a value, and it shows only that the gradient is near zero, since in a metal so small a one may be mostly the k-mesh's noise."]}, "run_times": {"this_property": ["r²SCAN single point with electric field gradients (10 atoms, 2,312 k-points): 2.9 min on 4 vCPUs (Intel Xeon).", "r²SCAN single point with electric field gradients on a coarser k-mesh as a check (10 atoms, 1,152 k-points): 34 s on 4 vCPUs (Intel Xeon).", "r²SCAN single point (10 atoms, 576 k-points): 34 s on 4 vCPUs (AMD EPYC).", "Together these used 16 vCPU-minutes."]}}